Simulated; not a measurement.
{"formula": "BaCoNiP2", "space_group": "I-4m2", "property": "relaxed structure and formation energy", "method": {"name": "r²SCAN", "program": "dft", "known_error": "On magnetic metals in our tests, it missed measured formation enthalpies by 0.08 eV per atom and volumes by 2% on average. Its competing phases and elements may have used any of our builds. Put on one zero, their energies agreed within 0.13 meV per atom in nine of ten, but about one magnetic run in fifty ended in another state."}, "notes": ["A learned potential took the relaxation's first steps, and DFT finished it. No distortion of lower symmetry was looked for, except any that an order of spins or orbitals brings, so the crystal may be unstable against one.", "The hull is built from a list of measured and predicted phases of these elements, in the same method. Most of those were relaxed by a learned potential and then loosely by DFT, which in a few left the potential's cell as it was.", "In our tests the cohesive energies of 22 transition metals missed by 0.4 eV per atom on average, and a compound carries its elements' errors in proportion.", "The states at the Fermi level are averaged over about 0.1 eV.", "Our list of phases has no other structure of this formula, so none was compared.", "r²SCAN puts the magnetic metals Cr, Fe and Co too low in energy beside many of their compounds, so one that has been made can seem unstable, most of all where that element is among its competing phases. In our tests, the formation energies of CoSb, Co₂P, Zr₂Co, HfCo₂, FeGe, FeSi and Cr₃Si lay about 0.1 to 0.2 eV per atom above measured ones, but those of Pt's alloys with Cr or Fe (CrPt₃, FePt, FePt₃ and Fe₃Pt) lay about as far below.", "r²SCAN can give a metal moments that are too large, or that the real one lacks, and can choose the wrong order."], "caution": "Some of these results are doubtful; see the notes after them.", "values": {"formation_energy_eV_per_atom": -0.864, "energy_above_hull_meV_per_atom": 8, "cohesive_energy_eV_per_atom": 4.5, "band_gap_eV": 0.0, "states_at_fermi_level_per_eV_per_atom": 0.63, "unenhanced_sommerfeld_coefficient_mJ_per_K2_per_mol_of_atoms": 1.49, "density_g_per_cm3": 5.8, "volume_Å3_per_atom": 18.13, "magnetic_order": "antiferromagnetic", "kind_of_order_is_decided_in_this_method": false, "net_moment_μB_per_formula_unit": 0.0, "dimensions_of_bonding": 3, "is_polar": false, "nearest_neighbours_Å": {"Co–P": 2.23, "Ni–P": 2.23, "Ba–P": 3.33}, "neighbours": {"Ba": "8 P at 3.33 Å [BaP₈ cube]", "Co": "4 P at 2.23 Å and 4 Ni at 2.71 Å [CoP₄ tetrahedron, angles 105 to 118°]", "Ni": "4 P at 2.23 Å and 4 Co at 2.71 Å [NiP₄ tetrahedron, angles 105 to 118°]", "P": "2 Co at 2.23 Å, 2 Ni at 2.23 Å and 4 Ba at 3.33 Å"}, "shortest_distances_of_other_pairs_Å": {"Ba–Co": 3.64, "Ba–Ni": 3.64, "Ba–Ba": 3.83, "Co–Co": 3.83, "Ni–Ni": 3.83}, "lowest_mixture_of_other_formulas": [{"formula": "BaCo2P2", "space_group": "I4/mmm", "share_of_atoms": 0.5, "formation_energy_eV_per_atom": -0.859, "structure_is_by_analogy": true}, {"formula": "BaNi2P2", "space_group": "I4/mmm", "share_of_atoms": 0.5, "formation_energy_eV_per_atom": -0.885, "structure_is_from": "the Materials Project"}], "energy_above_that_mixture_meV_per_atom": 8}, "structure": {"cell": {"a": 3.83, "c": 12.362}, "sites": [["Ba", "2a", 0, 0, 0], ["Co", "2c", 0, 0.5, 0.25], ["Ni", "2d", 0, 0.5, 0.75], ["P", "4e", 0, 0, 0.3426]], "relaxed_in": "r²SCAN", "before_relaxation": {"source": "a calculated one from the Alexandria database", "space_group": "I-4m2", "cell": {"a": 3.873, "c": 12.268}, "sites": [["Ba", "2a", 0, 0, 0], ["Co", "2c", 0, 0.5, 0.25], ["Ni", "2d", 0, 0.5, 0.75], ["P", "4e", 0, 0, 0.341]]}}, "notes_on_the_results": {"notes": ["Through its 8 P, Ba shares faces with 4 Ba, edges with 4 Ba, 4 Co and 4 Ni, and corners with 8 Co and 8 Ni. Through its 4 P, Co shares edges with 4 Ba and 4 Ni, and corners with 8 Ba and 4 Co (Co–P–Co 118°). Through its 4 P, Ni shares edges with 4 Ba and 4 Co, and corners with 8 Ba and 4 Ni (Ni–P–Ni 118°).", "The formation energy is relative to bcc Ba, ferromagnetic fcc Co (lower in r²SCAN than its usual form), ferromagnetic fcc Ni and black P (measured enthalpies usually start from red P or else from white P, which lies higher).", "The magnetic order is undecided, since the lowest states are too close to rank with confidence."]}, "run_times": {"relaxation_and_ground_state": ["The learned potential PET-OMat, first guess at the structure, which DFT may not use (5 atoms): 13 s on 4 vCPUs (AMD EPYC).", "r²SCAN single point, 9 runs: from 9 s (5 atoms, 100 k-points, spin-polarised) to 39 s (10 atoms, 256 k-points, spin-polarised, light settings) on 4 vCPUs (AMD EPYC), summing to 3.1 min.", "r²SCAN single point, 4 runs (spin-polarised): from 20 s (10 atoms, 288 k-points, light settings) to 48 s (20 atoms, 144 k-points, light settings) on 16 vCPUs (AMD EPYC), summing to 2.1 min.", "r²SCAN relaxation (5 atoms, 400 k-points, spin-polarised, 5 steps): 24 s on 4 vCPUs (AMD EPYC).", "r²SCAN relaxation, 3 runs (spin-polarised): from 18 s (5 atoms, 972 k-points, 4 steps) to 36 s (10 atoms, 512 k-points, 5 steps) on 16 vCPUs (AMD EPYC), summing to 80 s.", "r²SCAN single point with band energies (10 atoms, 512 k-points, bands at 207 k-points, spin-polarised): 70 s on 16 vCPUs (AMD EPYC).", "Together these used 88 vCPU-minutes."]}}